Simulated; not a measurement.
{"formula": "Al4SbAs3", "space_group": "P-43m", "property": "point defect", "of": {"defect": "interstitial As"}, "method": {"name": "HSE06 supercell at one k-point, with the atoms held where r²SCAN+rVV10 left them after a search in PBEsol, and corrected for its size", "program": "VASP 6.6.1, with our DFT code for the band gap and the permittivities, and pydefect 0.10.1 for the correction", "known_error": "This sort of defect wasn't checked systematically, but donors' levels deeper than 0.1 eV were 0.3 eV from measured ones on average, and anion vacancies' 0.5 eV."}, "notes": ["Charges from +3 to −3 were calculated, in a supercell of 48 atoms whose images lie 10.0 Å apart. There, at one mean-value k-point, away from Γ, VASP relaxed 23 defect structures with PBEsol, and then, with r²SCAN+rVV10, the best at each charge that the defect held. A relaxation stops, often at its first step in the second functional, once it is predicted to gain under 4 meV more in the first or 8 meV in the second, and that gain is counted. One that runs out of steps may have up to 50 meV left. The size correction (after Kumagai and Oba) uses a static permittivity of 10.7.", "Only its likeliest places were calculated, so a lower one may have been missed. Only the nearest neighbours are listed, so longer bonds may be left out.", "The remaining notes are on the crystal's structure and ground state.", "Without spin–orbit coupling, a narrow gap in r²SCAN+rVV10 of a compound of Sb, Te, Hg or Tl can be too wide as well as too narrow.", "With spin–orbit coupling a gap in r²SCAN+rVV10 is usually too narrow, so it needn't be nearer the real one than the gap without."], "structure": {"cell": {"a": 5.79}, "sites": [["Al", "4e", 0.2591, 0.2591, 0.2591], ["Sb", "1a", 0, 0, 0], ["As", "3c", 0, 0.5, 0.5]], "relaxed_in": "r²SCAN+rVV10", "starting_structure": "an ordered model of a disordered alloy, made by putting other elements into a structure from the Materials Project or the Crystallography Open Database and relaxing it with the learned potential PET-OMat"}, "values": {"host_band_gap_eV": 1.36, "stable_charges": [1, -1], "further_charges_may_be_stable": true, "transition_levels": [{"charges": "+1/-1", "above_valence_band_eV": 1.0, "below_conduction_band_eV": 0.36}]}, "ground_state": {"method": "r²SCAN+rVV10", "program": "our DFT code", "energy_above_hull_meV_per_atom": 30, "magnetic_order": "none"}, "repeats": [{"of": "the study of a defect in HSE06", "report": ["Our DFT code repeated one HSE06 run for each charge that counts, on the structure that was picked from VASP's runs, with its own PAW files. Counting from the valence-band top, it has (+1/−1) at 0.98 eV (1.00 eV). VASP's values are in brackets. The gap, the step from the supercell's k-point to the true valence-band top and the permittivity weren't repeated. Our DFT code's orbitals weren't examined, so VASP's runs decide which states count."], "run_times": {"this_calculation": ["Our DFT code, HSE06 single point, 6 runs (1 k-point): from 37 s (48 atoms) to 94 s (49 atoms, spin-polarised) on 16 vCPUs (AMD EPYC), summing to 5.7 min.", "pydefect, finite-size charge corrections, 4 runs: 2 s each on 4 vCPUs (Intel Xeon), summing to 8 s.", "Our DFT code, r²SCAN+rVV10 single point with band energies (8 atoms, 5×5×5 k-mesh, bands at 26 k-points): 10 s on 4 vCPUs (AMD EPYC).", "Together these used 93 vCPU-minutes."]}}], "notes_on_the_results": {"notes": ["VASP then ran HSE06 on five of the defect's structures and on the perfect cell, with the atoms held. Those are the states that were stable in r²SCAN or might become so, and the hybrid hasn't tested any other charge. The valence-band top is the perfect cell's highest level, moved by r²SCAN's step from its k-point to the true top, and the gap of 1.4 eV is HSE06's by our DFT code. These values leave out spin–orbit coupling, which narrows the ground state's gap by 0.14 eV.", "As the Fermi level rises through the gap, the defect's charge goes from +1 to −1. (+1/−1) lies 1.00 eV above the valence-band top and 0.36 eV below the conduction-band bottom. It takes more than one electron at once, but there the charge 0 lies 0.04 eV higher, so near that a negative U isn't shown.", "Counting from the valence-band top, the study from r²SCAN+rVV10's energies, in the same gap, has (+1/0) at 0.94 eV; (0/−1) at 0.95 eV.", "At a charge of −1, it has 3 Al at 2.33 to 2.76 Å and 1 As at 2.45 Å, and one As atom has moved 1.2 Å away from it. At a charge of +1, it has 1 Al at 2.34 Å, 1 As at 2.40 Å and 1 Sb at 2.69 Å, and one Al atom has moved 0.9 Å away from it."]}, "run_times": {"this_property": ["Our DFT code, r²SCAN single point, 2 runs (8 atoms): 7 s (54 k-points) and 8 s (256 k-points) on 4 vCPUs (AMD EPYC).", "Our DFT code, r²SCAN single point with band energies, 3 runs (8 atoms): from 5 s (54 k-points, bands at 2 k-points) to 8 s (54 k-points, bands at 19 k-points) on 4 vCPUs (AMD EPYC), summing to 19 s.", "Our DFT code, HSE06 single point with band energies (8 atoms, 5×5×5 k-mesh, bands at 1 k-point): 29 s on 16 vCPUs (AMD EPYC).", "Our DFT code, r²SCAN DFPT Γ-point phonons, permittivity and Born charges with their ground state (8 atoms, 108 k-points, 500-point k-mesh for the density and further k-points of its own for the field's response): 20 s on 16 vCPUs (AMD EPYC).", "pydefect, finite-size charge corrections, 31 runs: 2 to 3 s each on 4 vCPUs, summing to 64 s.", "Its runs, timed or not, include those on the perfect crystal, and the semilocal search for the defect's structures."]}}